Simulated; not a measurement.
{"formula": "NaCuNiF6", "space_group": "P-31c", "property": "band gap", "method": {"name": "HSE06, without phonons or spin–orbit coupling", "program": "dft", "known_error": "In our tests on 44 magnetic insulators of 3d metals, HSE06 missed the measured gap, mostly an edge of absorption, by 0.7 eV on average, and was usually too wide."}, "notes": ["Excitations within a partly filled d shell can absorb light far below this gap.", "Coordinates of k are in the reciprocal axes of the conventional cell.", "The remaining notes are on the crystal's structure and ground state.", "r²SCAN+U can choose the wrong magnetic order, or give one to a crystal that really has none."], "caution": "The crystal's structure or ground state is in some doubt; see the notes after the results.", "values": {"band_gap_eV": 2.62, "gap_type": "direct", "valence_top_at": "L", "conduction_bottom_at": "L", "least_direct_gap_eV": 2.62, "sizes_of_the_largest_moments_within_atomic_spheres_μB": {"Ni": 1.77, "Cu": 1.28, "F": 0.15}}, "structure": {"cell": {"a": 5.114, "c": 9.741}, "sites": [["Na", "2b", 0, 0, 0], ["Cu", "2c", "1/3", "2/3", 0.25], ["Ni", "2d", "2/3", "1/3", 0.25], ["F", "12i", 0.016, 0.3676, 0.1421]], "relaxed_in": "r²SCAN+U (U = 2.4 eV on Ni)", "starting_structure": "a calculated one from the Alexandria database"}, "ground_state": {"method": "r²SCAN+U", "program": "dft", "energy_above_hull_meV_per_atom": 0, "band_gap_eV": 1.54, "magnetic_order": "antiferromagnetic", "kind_of_order_is_decided_in_this_method": false}, "notes_on_the_results": {"notes": ["The valence bands are as high at a point near k = (0.25, 0.25, 0.33), to within 0.01 eV.", "The remaining notes are on the crystal's structure and ground state.", "The magnetic order is undecided, since the lowest states are too close to rank with confidence."]}, "run_times": {"this_property": ["HSE06 single point with band energies (18 atoms, 48 k-points, bands at 2 k-points, spin-polarised): 47 s on 16 vCPUs (AMD EPYC)."]}}